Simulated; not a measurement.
{"material": "LaS on AlGaN₂(0001)", "family": "contacts to nitride semiconductors", "design": {"semiconductor": "AlGaN2", "face": "(0001)", "contact": "LaS"}, "name": "LaS on AlGaN₂(0001)", "semiconductor": "AlGaN2", "semiconductor_face": "(0001)", "contact": "LaS", "contact_structure": "relaxed from COD 1539531", "contact_space_group": "Fm-3m", "spin": "none, so any magnetic order is left out", "terminating_element": null, "segregated_element": null, "method": "Periodic cells of alternating semiconductor and contact, each with two interfaces and its own orientation of the contact, which takes the strain. The learned potential PET-MAD chose each cell's endings and arrangement. Our DFT code then relaxed all but the semiconductor's middle in r²SCAN (PAW, 480 eV). A barrier joins r²SCAN's Fermi level to the bulk's HSE06 band edges through the electrostatic potential in that middle, with spin–orbit coupling in the valence edge. It is the named face's, and the interface energy is the mean of that face's and the opposite one's. The interface energy is against the bulk semiconductor and the strained contact, whose strain energy is the learned potential's, at the chemical potentials given, which are in the middle of any range that is left free, and against the pure element for any added atoms. That with no reservoir has each cell at the potentials that favour it least, of those that the two crystals allow with the difference between the two mixed elements held as given. A relaxation has settled once its forces are under 0.12 eV/Å and the next step promises under 0.03 eV, or once they are under 0.35 eV/Å and two steps have gained under 0.03 eV.", "check_against_measurements": {"summary": "This method failed its comparison with measurements on such contacts. Against published electron barriers of 13 contacts on GaN and AlN, it was 1.16 eV off (root mean square), though studies of n-type and p-type layers differ by more than that among themselves. Within one study, the difference between two contacts was 1.00 eV off, which is worse than the 0.42 eV of predicting none. AlGaN₂, BN, most compounds and interface energies are unchecked. That comparison came before the search was made to favour stoichiometric faces, and a rerun of most of its cases was still worse than predicting none. The calculated gaps of GaN and AlN are 3.15 and 5.61 eV, against a measured 3.43 (Liu et al., MRS Proceedings) and 6.02 (Physical Review B 82, 075208, 2010). So these values are this method's, and aren't known to be a real contact's.", "properties": {}}, "notes": ["with one cell, the barrier is that of the arrangement found, and another search could give a different one", "across this face the ordered alloy is a stack of pure planes, and each face is tried with only three of its four endings, so which parent compound's layer the contact meets, and a surplus of up to a plane, needn't be a preference", "on this polar face the barrier is rough, as the potential's slope in the semiconductor's middle is followed in a straight line to the face", "every interface is clean and at 0 K; the search lets the outer 3 to 4 Å of each crystal mix, which for a reactive metal can take up most or all of the contact, as that may be only 11 Å thick", "the search is short and can miss the lowest arrangement, and the barriers have no image lowering or band bending", "the k-mesh is shifted to leave out the zone's centre, so states at a band's very edge aren't sampled; a negative barrier means that the Fermi level lies in the band, and its size is rough", "VASP supplied the band edges' small steps from the k-mesh to the true extrema, and the spin–orbit shift", "the two mixed elements' chemical potentials differ as the energies of formation of AlN and GaN do, or as nearly as the contact allows", "in choosing the cells, any more or less N than a stoichiometric face has was priced at whichever end of the semiconductor's range of chemical potentials favours it least", "AlGaN₂ is an ordered crystal, which stands for the alloy with equal parts", "the search could add or remove outer atoms, so the element that meets the contact needn't be the one that usually ends this face"], "electron_barrier_eV": 1.23, "hole_barrier_eV": 2.96, "hse06_band_gap_eV": 4.18, "interface_energy_J_per_m2": 1.25, "interface_energy_with_no_reservoir_J_per_m2": 1.57, "values_are": "means over the cells", "cells_without_a_result": 0, "barrier_standard_error_eV": 0.27, "barrier_standard_error_is": "from the 0.27 eV by which such a contact's cells usually scatter", "chemical_potentials_against_the_elements_eV": {"Al": -2.6, "Ga": -0.65, "N": -0.65, "La": -2.44, "S": -2.44}, "cells": [{"contact_face": "(111)", "contact_strains_percent": [-0.1, -0.1], "area_angstrom2": 60.0, "formula": "Al28Ga35La15N63S16", "electron_barrier_eV": 1.23, "hole_barrier_eV": 2.96, "interface_energy_J_per_m2": 1.25, "rough_electron_barrier_at_the_opposite_face_eV": 1.35, "k_mesh": [4, 4, 1], "largest_force_eV_per_angstrom": 0.113, "relaxation_settled": true, "thickest_mixed_layer_angstrom": 0.0, "contact_atoms": 31, "contact_atoms_over_3.6_angstrom_from_the_semiconductors": 21, "structure_from_the_learned_potential": {"lattice_angstrom": [[-1.573, 8.172, 0.0], [-6.291, -5.448, 0.0], [0.166, 1.0, 37.228]], "species": ["S", "S", "S", "S", "La", "La", "La", "N", "N", "N", "N", "N", "N", "N", "Ga", "Ga", "Ga", "Ga", "Ga", "Ga", "Ga", "N", "N", "N", "N", "N", "N", "N", "Al", "Al", "Al", "Al", "Al", "Al", "Al", "N", "N", "N", "N", "N", "N", "N", "Ga", "Ga", "Ga", "Ga", "Ga", "Ga", "Ga", "N", "N", "N", "N", "N", "N", "N", "Al", "Al", "Al", "Al", "Al", "Al", "Al", "N", "N", "N", "N", "N", "N", "N", "Ga", "Ga", "Ga", "Ga", "Ga", "Ga", "Ga", "N", "N", "N", "N", "N", "N", "N", "Al", "Al", "Al", "Al", "Al", "Al", "Al", "N", "N", "N", "N", "N", "N", "N", "Ga", "Ga", "Ga", "Ga", "Ga", "Ga", "Ga", "N", "N", "N", "N", "N", "N", "N", "Al", "Al", "Al", "Al", "Al", "Al", "Al", "N", "N", "N", "N", "N", "N", "Ga", "Ga", "Ga", "N", "Ga", "Ga", "Ga", "Ga", "S", "S", "S", "S", "La", "La", "La", "La", "S", "S", "S", "S", "La", "La", "La", "La", "S", "S", "S", "S", "La", "La", "La", "La"], "cartesian_positions_angstrom": [[-1.571, 2.72, -14.305], [-4.58, 0.046, -14.347], [-2.381, 6.657, -14.341], [-5.614, 4.178, -14.341], [-5.802, -1.654, -12.342], [-3.526, 3.968, -12.341], [-1.671, 0.399, -12.342], [-1.575, 2.724, -10.787], [-6.246, -0.06, -10.6], [-4.692, 2.794, -10.599], [-0.076, -0.012, -10.597], [-3.178, 5.417, -10.529], [-3.105, -0.01, -10.529], [-4.732, -2.682, -10.526], [-6.291, 1.816, -10.05], [-6.301, -3.658, -9.866], [-3.165, 1.837, -9.867], [-1.546, 4.548, -9.867], [-4.662, -0.855, -9.754], [-4.794, 4.563, -9.754], [-1.558, -0.984, -9.753], [-6.291, 1.815, -7.992], [-3.138, 1.821, -7.926], [-6.299, -3.629, -7.926], [-1.572, 4.53, -7.926], [-4.734, 4.544, -7.852], [-4.706, -0.897, -7.852], [-1.569, -0.925, -7.851], [-6.297, 0.024, -7.334], [-7.839, 2.717, -7.334], [-4.736, 2.706, -7.334], [-1.573, 2.724, -7.317], [-4.736, -2.719, -7.286], [-3.142, 5.429, -7.286], [-3.132, 0.012, -7.286], [-4.727, -2.722, -5.417], [-6.297, 0.007, -5.446], [-3.142, 0.007, -5.417], [-4.722, 2.717, -5.447], [0.007, 0.002, -5.446], [-1.574, 2.725, -5.439], [-3.144, 5.441, -5.417], [-6.296, -3.636, -4.752], [-1.567, 4.539, -4.752], [-4.723, -0.901, -4.756], [-6.292, 1.817, -4.756], [-1.566, -0.907, -4.756], [-3.148, 1.823, -4.752], [-4.723, 4.534, -4.756], [-6.291, -3.632, -2.798], [-1.573, 4.54, -2.798], [-4.718, -0.908, -2.798], [-6.291, 1.816, -2.798], [-1.573, -0.908, -2.798], [-3.145, 1.816, -2.798], [-4.718, 4.54, -2.798], [-4.718, -2.724, -2.226], [-6.291, 0.0, -2.226], [-3.145, 0.0, -2.226], [-4.718, 2.724, -2.226], [0.0, 0.0, -2.226], [-1.573, 2.724, -2.226], [-3.145, 5.448, -2.226], [-4.718, -2.724, -0.334], [-6.291, 0.0, -0.334], [-3.145, 0.0, -0.334], [-4.718, 2.724, -0.334], [0.0, 0.0, -0.334], [-1.573, 2.724, -0.334], [-3.145, 5.448, -0.334], [-6.291, -3.632, 0.334], [-1.573, 4.54, 0.334], [-4.718, -0.908, 0.334], [-6.291, 1.816, 0.334], [-1.573, -0.908, 0.334], [-3.145, 1.816, 0.334], [-4.718, 4.54, 0.334], [-6.291, -3.632, 2.3], [-1.573, 4.54, 2.3], [-4.718, -0.908, 2.3], [-6.291, 1.816, 2.3], [-1.573, -0.908, 2.3], [-3.145, 1.816, 2.3], [-4.718, 4.54, 2.3], [-4.718, -2.724, 2.872], [-6.291, 0.0, 2.872], [-3.145, 0.0, 2.872], [-4.718, 2.724, 2.872], [0.0, 0.0, 2.872], [-1.573, 2.724, 2.872], [-3.145, 5.448, 2.872], [-4.718, -2.723, 4.796], [-6.296, -0.001, 4.785], [-3.145, -0.001, 4.782], [-4.718, 2.728, 4.785], [-0.0, 0.001, 4.799], [-1.577, 2.726, 4.795], [-3.145, 5.447, 4.778], [-6.294, -3.627, 5.401], [-1.579, 4.546, 5.412], [-4.719, -0.899, 5.401], [-6.283, 1.813, 5.399], [-1.579, -0.917, 5.404], [-3.152, 1.811, 5.402], [-4.71, 4.544, 5.408], [-1.573, -0.924, 7.405], [-3.161, 1.805, 7.408], [-4.703, 4.552, 7.415], [-1.582, 4.544, 7.424], [-6.297, -3.624, 7.456], [-6.272, 1.805, 7.411], [-4.714, -0.89, 7.41], [0.005, -0.031, 7.864], [-4.693, -2.698, 7.886], [-6.296, -0.011, 7.928], [-4.714, 2.742, 7.923], [-1.618, 2.732, 7.903], [-3.129, -0.008, 7.933], [-3.14, 5.452, 7.986], [0.034, -0.02, 9.789], [-4.726, -2.675, 9.826], [-6.315, -0.014, 9.891], [-4.713, 2.782, 9.868], [-1.645, 2.688, 9.857], [-3.102, -0.035, 9.877], [-6.303, -3.63, 10.083], [-4.713, -0.871, 10.467], [-6.261, 1.818, 10.374], [-3.131, 5.455, 9.961], [-3.217, 1.769, 10.498], [-4.75, 4.596, 10.543], [-1.578, 4.487, 10.56], [-1.506, -0.887, 10.555], [-4.503, 1.033, 12.555], [-0.78, -0.444, 12.74], [-3.666, -3.18, 12.771], [-1.381, 3.854, 12.78], [-5.278, -1.254, 14.358], [-6.139, 2.754, 14.358], [-2.215, 1.473, 14.382], [-2.98, 5.525, 14.507], [-6.875, 0.523, 16.064], [-3.796, 3.235, 16.066], [-6.111, -3.542, 16.003], [-2.98, -0.791, 16.071], [-3.768, -3.097, 17.774], [-0.605, -0.362, 17.772], [-4.552, 0.99, 17.79], [-1.398, 3.706, 17.767], [-5.342, -1.293, 19.513], [-2.195, 1.456, 19.514], [-6.123, 2.812, 19.502], [-2.964, 5.535, 19.504], [-3.79, 3.277, 21.164], [-6.889, 0.555, 21.161], [-2.974, -0.824, 21.166], [-6.118, -3.575, 21.165]]}, "structure_relaxed_in_r2scan": {"lattice_angstrom": [[-1.573, 8.172, 0.0], [-6.291, -5.448, 0.0], [0.443, 1.025, 37.051]], "species": ["S", "S", "S", "S", "La", "La", "La", "N", "N", "N", "N", "N", "N", "N", "Ga", "Ga", "Ga", "Ga", "Ga", "Ga", "Ga", "N", "N", "N", "N", "N", "N", "N", "Al", "Al", "Al", "Al", "Al", "Al", "Al", "N", "N", "N", "N", "N", "N", "N", "Ga", "Ga", "Ga", "Ga", "Ga", "Ga", "Ga", "N", "N", "N", "N", "N", "N", "N", "Al", "Al", "Al", "Al", "Al", "Al", "Al", "N", "N", "N", "N", "N", "N", "N", "Ga", "Ga", "Ga", "Ga", "Ga", "Ga", "Ga", "N", "N", "N", "N", "N", "N", "N", "Al", "Al", "Al", "Al", "Al", "Al", "Al", "N", "N", "N", "N", "N", "N", "N", "Ga", "Ga", "Ga", "Ga", "Ga", "Ga", "Ga", "N", "N", "N", "N", "N", "N", "N", "Al", "Al", "Al", "Al", "Al", "Al", "Al", "N", "N", "N", "N", "N", "N", "Ga", "Ga", "Ga", "N", "Ga", "Ga", "Ga", "Ga", "S", "S", "S", "S", "La", "La", "La", "La", "S", "S", "S", "S", "La", "La", "La", "La", "S", "S", "S", "S", "La", "La", "La", "La"], "cartesian_positions_angstrom": [[-1.569, 2.723, -14.244], [-4.53, 0.072, -14.231], [-2.389, 6.601, -14.217], [-5.645, 4.194, -14.243], [-5.761, -1.727, -12.387], [-3.482, 4.04, -12.384], [-1.757, 0.398, -12.386], [-1.572, 2.724, -10.71], [-6.25, -0.064, -10.586], [-4.683, 2.79, -10.584], [-0.075, -0.004, -10.585], [-3.171, 5.42, -10.49], [-3.107, -0.009, -10.491], [-4.729, -2.687, -10.493], [-6.29, 1.816, -10.11], [-6.304, -3.661, -9.869], [-3.163, 1.842, -9.868], [-1.54, 4.543, -9.868], [-4.674, -0.854, -9.767], [-4.787, 4.552, -9.767], [-1.548, -0.974, -9.765], [-6.291, 1.816, -7.98], [-3.137, 1.823, -7.902], [-6.301, -3.629, -7.903], [-1.57, 4.529, -7.902], [-4.732, 4.542, -7.842], [-4.709, -0.897, -7.842], [-1.567, -0.922, -7.841], [-6.296, 0.028, -7.341], [-7.836, 2.715, -7.342], [-4.739, 2.704, -7.342], [-1.572, 2.724, -7.314], [-4.734, -2.719, -7.296], [-3.142, 5.431, -7.296], [-3.132, 0.011, -7.296], [-4.724, -2.723, -5.41], [-6.295, 0.006, -5.436], [-3.141, 0.004, -5.41], [-4.721, 2.717, -5.436], [0.008, 0.001, -5.436], [-1.572, 2.724, -5.422], [-3.143, 5.441, -5.41], [-6.294, -3.637, -4.758], [-1.567, 4.54, -4.758], [-4.722, -0.902, -4.762], [-6.291, 1.816, -4.762], [-1.565, -0.908, -4.762], [-3.148, 1.821, -4.758], [-4.721, 4.533, -4.762], [-6.291, -3.632, -2.798], [-1.573, 4.54, -2.798], [-4.718, -0.908, -2.798], [-6.291, 1.816, -2.798], [-1.573, -0.908, -2.798], [-3.145, 1.816, -2.798], [-4.718, 4.54, -2.798], [-4.718, -2.724, -2.226], [-6.291, 0.0, -2.226], [-3.145, 0.0, -2.226], [-4.718, 2.724, -2.226], [0.0, 0.0, -2.226], [-1.573, 2.724, -2.226], [-3.145, 5.448, -2.226], [-4.718, -2.724, -0.334], [-6.291, 0.0, -0.334], [-3.145, 0.0, -0.334], [-4.718, 2.724, -0.334], [0.0, 0.0, -0.334], [-1.573, 2.724, -0.334], [-3.145, 5.448, -0.334], [-6.291, -3.632, 0.334], [-1.573, 4.54, 0.334], [-4.718, -0.908, 0.334], [-6.291, 1.816, 0.334], [-1.573, -0.908, 0.334], [-3.145, 1.816, 0.334], [-4.718, 4.54, 0.334], [-6.291, -3.632, 2.3], [-1.573, 4.54, 2.3], [-4.718, -0.908, 2.3], [-6.291, 1.816, 2.3], [-1.573, -0.908, 2.3], [-3.145, 1.816, 2.3], [-4.718, 4.54, 2.3], [-4.718, -2.724, 2.872], [-6.291, 0.0, 2.872], [-3.145, 0.0, 2.872], [-4.718, 2.724, 2.872], [0.0, 0.0, 2.872], [-1.573, 2.724, 2.872], [-3.145, 5.448, 2.872], [-4.714, -2.721, 4.771], [-6.292, -0.002, 4.758], [-3.146, -0.001, 4.762], [-4.716, 2.727, 4.762], [0.001, 0.002, 4.77], [-1.573, 2.728, 4.773], [-3.138, 5.445, 4.765], [-6.29, -3.627, 5.424], [-1.565, 4.547, 5.443], [-4.723, -0.898, 5.431], [-6.284, 1.809, 5.419], [-1.577, -0.913, 5.423], [-3.149, 1.812, 5.425], [-4.71, 4.541, 5.428], [-1.574, -0.922, 7.381], [-3.16, 1.804, 7.387], [-4.705, 4.554, 7.394], [-1.56, 4.545, 7.418], [-6.293, -3.626, 7.402], [-6.276, 1.806, 7.363], [-4.72, -0.89, 7.384], [0.017, -0.034, 7.912], [-4.701, -2.691, 7.935], [-6.27, 0.019, 8.035], [-4.733, 2.728, 7.966], [-1.606, 2.723, 7.933], [-3.147, -0.016, 7.981], [-3.13, 5.45, 7.991], [0.023, -0.026, 9.781], [-4.72, -2.702, 9.826], [-6.271, 0.038, 9.93], [-4.724, 2.749, 9.84], [-1.625, 2.694, 9.86], [-3.145, -0.052, 9.866], [-6.288, -3.655, 10.155], [-4.733, -0.917, 10.81], [-6.29, 1.88, 10.795], [-3.109, 5.455, 9.925], [-3.226, 1.758, 10.472], [-4.73, 4.552, 10.472], [-1.517, 4.524, 10.516], [-1.535, -0.87, 10.5], [-3.921, 1.351, 12.694], [-0.887, -0.448, 12.744], [-3.368, -3.204, 12.741], [-1.196, 3.897, 12.77], [-4.923, -1.132, 13.942], [-6.039, 2.704, 13.934], [-1.862, 1.561, 14.46], [-2.758, 5.53, 14.489], [-6.574, 0.557, 15.948], [-3.596, 3.267, 16.037], [-5.716, -3.445, 15.929], [-2.751, -0.75, 16.027], [-3.469, -3.036, 17.761], [-0.347, -0.325, 17.739], [-4.27, 1.022, 17.767], [-1.119, 3.745, 17.74], [-5.058, -1.259, 19.422], [-1.913, 1.483, 19.411], [-5.851, 2.849, 19.407], [-2.684, 5.584, 19.416], [-3.482, 3.315, 21.045], [-6.615, 0.578, 21.046], [-2.687, -0.783, 21.073], [-5.861, -3.538, 21.048]]}}], "notes_on_the_results": {"notes": ["the search could add or remove atoms at the chemical potentials given, as if from a reservoir, and the interface energy includes what that gained; had the two crystals been their only source, with pure elements left over or the alloy's proportions shifted, the same cells would give 1.57 J/m², or less if those elements reacted in turn"]}, "run_times": ["structure search with the learned potential PET-MAD, 2 runs (150 to 157 atoms): 614 to 808 s each on 16 vCPUs (AMD EPYC).", "r²SCAN relaxation in our DFT code (157 atoms): 473 s on 16 vCPUs (Intel Xeon).", "r²SCAN single point in our DFT code (157 atoms): 661 s on 16 vCPUs (Intel Xeon)."]}